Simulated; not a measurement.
{"formula": "CaRh2Ga3", "space_group": "Cmcm", "property": "core-level shift in X-ray photoemission", "of": {"line": "Ca 2p", "reference": "calcium, in space group 225"}, "method": {"name": "r²SCAN without spin–orbit coupling, with a core electron lifted to the Fermi level on one atom in a supercell of 48 atoms, and the valence electrons relaxed (ΔSCF). Our own script subtracts the reference crystal's result", "program": "VASP 6.6.1", "known_error": "In our tests on 43 lines of metals it missed the measured shifts by 0.3 eV on average, and Pd's and Pt's in intermetallics were about 0.6 too high."}, "notes": ["A positive shift is a higher binding energy than the reference's. The initial-state part is from the level's depth in the ground state, and the screening part is positive where the hole is screened less well than in the reference. Satellites, vibrations and surfaces are left out.", "The level's depth is from the crystal's own cell, and the screening part from two runs of the supercell with the same settings, with the hole and without. There the hole's atom is a species of its own, and the others may have softer PAW files.", "The reference was calculated at its measured structure."], "structure": {"cell": {"a": 9.726, "b": 7.792, "c": 5.639}, "sites": [["Ca", "4c", 0, 0.1528, 0.25], ["Rh", "8e", 0.2904, 0, 0], ["Ga", "4c", 0, 0.5431, 0.25], ["Ga", "8g", 0.1825, 0.78, 0.25]], "relaxed_in": "r²SCAN", "starting_structure": "a calculated one from the Open Quantum Materials Database"}, "values": {"binding_energy_from_the_fermi_level_eV": 345.75, "binding_energy_shift_eV": -0.45, "initial_state_part_eV": -0.81, "screening_part_eV": 0.36, "counted_from": "the Fermi level", "reference_counted_from": "the Fermi level"}, "ground_state": {"method": "r²SCAN", "program": "our DFT code", "energy_above_hull_meV_per_atom": 0, "magnetic_order": "none"}, "run_times": {"this_property": ["VASP, r²SCAN ground state with its core levels, 2 runs: 11 s (1 atom, 17×17×17 k-mesh) and 13 min (12 atoms, 420 k-points) on 16 vCPUs (Intel Xeon).", "VASP, r²SCAN ΔSCF core-level binding energy from a ground state and a core-hole run, 2 runs: 14 min (48 atoms, 36 k-points) and 15 min (27 atoms, 3×3×3 k-mesh) on 16 vCPUs (AMD EPYC).", "Together these used 11 vCPU-hours.", "Its runs, timed or not, include those on its reference."]}}